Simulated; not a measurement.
{"formula": "Ba2Pd6GaAl", "space_group": "R-3m", "property": "orbital make-up of the electronic states", "method": {"name": "r²SCAN, with Löwdin's projections of the states", "program": "our DFT code", "known_error": "In our tests on 61 crystals, our DFT code and VASP agreed within 0.05 eV on a centre and 1 point on a share nine times in ten, but another choice of orbitals often changes a share by 10 to 60% of itself, and typically moves a centre by 0.1 eV, or by 0.3 for an early metal's d and 0.7 for a metal's p."}, "notes": ["Our DFT code projects the states on free atoms' orbitals, made orthogonal by Löwdin's method, and our own script averages over energy, so counts and shares are approximate.", "A shell's centre is the mean energy of the middle 80% of its filled states, over all its element's atoms, and its marks are the means around their 10% and 90% points. Its count includes its share of the bonds, so a formally empty shell has one too.", "Energies are from the Fermi level, and states are counted down to −12 eV, or −17 for Ba 5p, Ga 4s, Ga 4p and Al 3p. A shell may have gaps between its marks, so its centre is a mean and needn't be a level. Weight in a distant band can pull a mark far out, and the centre too.", "Densities of states are of both spins, and are converged to about 5%, except beside narrow peaks and in dips. Those at the Fermi level are averaged over about 0.1 eV, so beside a steep edge they take in its tail.", "The rest of the states lies in shells that aren't named, such as most elements' outer s, or in no orbital, as between the atoms. Most metals' empty p shells aren't projected on, so their neighbours' counts and shares take in part of that weight.", "The empty d shell of Ba is projected on for the shares, and not for the counts.", "The d shell of Ba is wide enough to take in part of the neighbours' states, so its weight at the Fermi level can be too high.", "These states are calculated without spin–orbit coupling, which would split Ba 5p."], "caution": "The crystal's structure or ground state is in some doubt; see the notes after the results.", "values": {"filled_shells": {"Ba 5p": {"electrons_per_atom": 6.0, "centre_eV": -13.7, "lower_mark_eV": -13.9, "upper_mark_eV": -13.4}, "Pd 4d": {"electrons_per_atom": 9.5, "centre_eV": -2.74, "lower_mark_eV": -4.2, "upper_mark_eV": -1.5}, "Ga 4s": {"electrons_per_atom": 1.3, "centre_eV": -6.62, "lower_mark_eV": -7.7, "upper_mark_eV": -2.4}, "Ga 4p": {"electrons_per_atom": 2.3, "centre_eV": -2.46, "lower_mark_eV": -5.0, "upper_mark_eV": -0.4}, "Al 3p": {"electrons_per_atom": 2.1, "centre_eV": -2.95, "lower_mark_eV": -5.1, "upper_mark_eV": -0.5}}, "states_at_the_fermi_level_per_eV_per_atom": 0.09, "mean_states_per_eV_per_atom_in_ranges_from_the_fermi_level": {"−1.5 to 0 eV": 0.54, "−0.3 to 0 eV": 0.25, "0 to 0.3 eV": 0.21, "0 to 1.5 eV": 0.41}, "shares_at_the_fermi_level_percent": {"Pd 4d": 41, "Ba 5d": 19, "Al 3p": 18, "Ga 4p": 4, "the rest": 18}, "states_at_the_fermi_level_per_eV_per_atom_of_its_element": {"Ba 5d": 0.086, "Pd 4d": 0.061, "Ga 4s": 0.002, "Ga 4p": 0.037, "Al 3p": 0.17}}, "structure": {"cell": {"a": 6.713, "c": 16.825}, "sites": [["Ba", "6c", 0, 0, 0.2867], ["Pd", "18h", 0.1354, 0.8646, 0.1187], ["Ga", "3a", 0, 0, 0], ["Al", "3b", 0, 0, 0.5]], "relaxed_in": "r²SCAN", "starting_structure": "a calculated one from the Alexandria database"}, "ground_state": {"method": "r²SCAN", "program": "our DFT code", "energy_above_hull_meV_per_atom": 84, "magnetic_order": "none"}, "notes_on_the_results": {"notes": ["Within 1.5 eV of the Fermi level the density of states, per eV and atom and averaged over about 0.1 eV, is highest (1.37) at the lower end of that range. Within 1.5 eV of the Fermi level it is lowest (0.085) at +0.05 eV.", "The remaining notes are on the crystal's structure and ground state.", "The crystal's relaxation began in space group R-3 with 10 atoms in the primitive cell, and ended within 0.03 Å of the higher symmetry of space group R-3m.", "The ground state's bands, in r²SCAN, touch or overlap only slightly, and that functional can close a real gap."]}, "run_times": {"this_property": ["Our DFT code, r²SCAN single point with density of states, 2 runs (10 atoms, 6×6×6 k-mesh, 12×12×12 k-mesh for the density of states): 26 s each on 16 vCPUs (AMD EPYC).", "Of these, the runs added for the analysis of the shells (methods run: r²SCAN) used 6.9 vCPU-minutes.", "Of these, the runs added for the analysis of the Fermi level (methods run: r²SCAN) used 6.9 vCPU-minutes.", "A calculation may also rest on runs that weren't added for it."]}}